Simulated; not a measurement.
{"formula": "Pr3ReO8", "space_group": "P2_1/c", "property": "relaxed structure and formation energy", "method": {"name": "r²SCAN", "program": "our DFT code", "known_error": "On compounds of trivalent lanthanides with 4f in the core in our tests, it missed measured volumes by 1.5% and five formation enthalpies by 0.1 eV per atom on average. Its competing phases and elements may have used any of our builds. Put on one zero, their energies agreed within 0.13 meV per atom in nine of ten, but about one magnetic run in fifty ended in another state."}, "notes": ["A learned potential took the relaxation's first steps, and DFT finished it. No distortion of lower symmetry was looked for, except any that an order of spins or orbitals brings, so the crystal may be unstable against one.", "The values with spin–orbit coupling rest on a further run, with no atom moved. All the others leave it out. In our tests on six compounds, our DFT code and VASP differed by 0.01 eV per atom on average in the coupling's effect on the formation energy.", "The hull is built from a list of measured and predicted phases of these elements, in the same method. Most of those were relaxed by a learned potential and then loosely by DFT, which in a few left the potential's cell as it was.", "A label such as Pr1 counts that element's sites, in the structure's order.", "The formation energy is relative to double hcp Pr, hcp Re and O₂ molecules.", "Pr is calculated as trivalent, with its 4f electrons held in the core, so their moment and levels are left out. Its PAW file is pslibrary's, regenerated with an added f projector that was set by agreement with VASP.", "Holding 4f in the core leaves false steps in formation energy from one lanthanide to the next. In our tests against measurement, and relative to La₂O₃, the sesquioxides in plain r²SCAN are bound too weakly by 0.4 eV for each Pr, 0.25 for Nd and 0.1 for Sm, and too strongly by up to 0.1 for Tb to Er and 0.2 for Tm. Gd's and Lu's, with 4f in the valence, are 0.15 and 0.2 too weak on that scale. The steps are smaller in alloys. The energy above the hull mostly cancels these steps. A frozen 4f shell overstates the lanthanides' contraction. In our r²SCAN tests against measured cells, insulators' volumes were typically 2% too large with Pr or Nd and 1 to 2% too small with Dy to Tm, against 0.5% too large with Y, La or Lu. Pr's filled 4f level can really lie above the anions' bands, and narrow the gap greatly. Pr₂O₃'s measured optical gap is 3.9 eV (quoted by Boust et al., arXiv:2110.00400), while in our test HSE06 gave 5.3 with Pr's 4f shell frozen.", "The gap in r²SCAN is usually too narrow, unless a real 4f level lies inside it.", "Its values with spin–orbit coupling are our DFT code's without it, plus the changes that VASP finds in r²SCAN, since our DFT code can't add it with our PAW files that hold 4f electrons in the core."], "caution": "Some of these results are doubtful; see the notes after them.", "values": {"formation_energy_eV_per_atom": -3.021, "energy_above_hull_meV_per_atom": 0, "band_gap_eV": 2.2, "gap_is_direct": false, "least_direct_gap_eV": 2.24, "density_g_per_cm3": 7.46, "volume_Å3_per_atom": 13.67, "magnetic_order_without_4f_moments": "none", "formation_energy_with_spin_orbit_eV_per_atom": -3.001, "band_gap_with_spin_orbit_eV": 2.11, "least_direct_gap_with_spin_orbit_eV": 2.11, "dimensions_of_bonding": 3, "is_polar": false, "nearest_neighbours_Å": {"Re–O": 1.81, "Pr–O": 2.29}, "neighbours": {"Pr1": "8 O at 2.39 to 2.74 Å [2 more O at 3.33 to 3.34 Å]", "Pr2 and Pr3": "8 O at 2.29 to 2.70 Å [more O from 3.16 Å]", "Re": "6 O at 1.81 to 1.94 Å [ReO₆ octahedron, angles 84 to 95°]", "O1, O3, O5 and O8": "1 Re at 1.88 to 1.94 Å and 3 Pr at 2.49 to 2.74 Å", "O2": "4 Pr at 2.29 to 2.46 Å", "O4": "4 Pr (2 at 2.36, 1 at 2.44 and 1 at 2.48 Å)", "O6": "1 Re at 1.85 Å and 2 Pr at 2.37 and 2.40 Å", "O7": "1 Re at 1.81 Å and 2 Pr at 2.69 and 2.70 Å"}, "shortest_distances_of_other_pairs_Å": {"Pr–Re": 3.42, "Pr–Pr": 3.57}, "lowest_mixture_of_other_formulas": [{"formula": "Pr6ReO12", "space_group": "R-3", "share_of_atoms": 0.633, "formation_energy_eV_per_atom": -3.225, "structure_is_by_analogy": true}, {"formula": "PrRe3O12", "space_group": "R3c", "share_of_atoms": 0.267, "formation_energy_eV_per_atom": -2.053, "structure_is_by_analogy": true}, {"formula": "Pr2O2(O2)", "space_group": "C2/m", "share_of_atoms": 0.1, "formation_energy_eV_per_atom": -3.027, "structure_is_by_analogy": true}], "energy_above_that_mixture_meV_per_atom": -128}, "measured": ["Measured at an unlisted temperature: a = 7.476 Å, b = 6.116 Å, c = 14.960 Å and β = 110.46° (Jeitschko et al., Zeitschrift für anorganische und allgemeine Chemie 626, 80, 2000; COD 1526487). The relaxed volume is 2.4% larger. In the measured cell, the relaxed fractional coordinates put every atom within 0.06 Å of its measured place.", "Measured: volume 13.38 Å³/atom (diffraction).", "Measured: volume 13.35 Å³/atom (diffraction)."], "structure": {"cell": {"a": 7.51, "b": 6.207, "c": 15.036, "beta": 110.52}, "sites": [["Pr", "4e", 0.0987, 0.2394, 0.2003], ["Pr", "4e", 0.1614, 0.2041, 0.4467], ["Pr", "4e", 0.3968, 0.6886, 0.334], ["Re", "4e", 0.3205, 0.7449, 0.091], ["O", "4e", 0.0976, 0.701, 0.9849], ["O", "4e", 0.1456, 0.0279, 0.8391], ["O", "4e", 0.1719, 0.658, 0.1676], ["O", "4e", 0.1834, 0.5279, 0.8269], ["O", "4e", 0.2536, 0.0376, 0.0954], ["O", "4e", 0.373, 0.0456, 0.5907], ["O", "4e", 0.4714, 0.7014, 0.5226], ["O", "4e", 0.476, 0.2056, 0.7926]], "relaxed_in": "r²SCAN", "before_relaxation": {"source": "a measured one from the Crystallography Open Database", "space_group": "P2_1/c", "cell": {"a": 7.476, "b": 6.116, "c": 14.96, "beta": 110.46}, "sites": [["Pr", "4e", 0.0998, 0.2419, 0.1999], ["Pr", "4e", 0.1608, 0.2076, 0.4462], ["Pr", "4e", 0.3943, 0.6937, 0.3335], ["Re", "4e", 0.3194, 0.7439, 0.0907], ["O", "4e", 0.0963, 0.6986, 0.9836], ["O", "4e", 0.1478, 0.0251, 0.8395], ["O", "4e", 0.1707, 0.6568, 0.1678], ["O", "4e", 0.1829, 0.5244, 0.8265], ["O", "4e", 0.2498, 0.0372, 0.0951], ["O", "4e", 0.3681, 0.0527, 0.5906], ["O", "4e", 0.4699, 0.6984, 0.5235], ["O", "4e", 0.4757, 0.2068, 0.7926]]}}, "notes_on_the_results": {"notes": ["Through its 8 O, Pr1 shares faces with 2 Pr, edges with 6 Pr, and corners with 2 Pr and 4 Re. Through its 8 O, Pr2 shares faces with 2 Pr, edges with 3 Pr and 2 Re, and corners with 4 Pr and 2 Re. Through its 8 O, Pr3 shares faces with 2 Pr, edges with 2 Pr and 2 Re, and corners with 6 Pr and 2 Re. Through its 6 O, Re shares edges with 4 Pr, and corners with 8 Pr.", "Learned potentials relaxed some other structures of this formula and put them higher, and DFT didn't calculate them, so one may still be lower. The nearest is in space group Cmcm, and is estimated to lie about 15 meV per atom higher.", "The relaxed crystal is itself among the listed phases, one from the Materials Project, and the Materials Project or the COD lists a sample in its space group.", "No moments survive from a start with parallel spins.", "The band gap is indirect, from Γ to the zone-boundary point k = (0.5, 0, 0). The least direct gap lies at Γ. Here k is in the reciprocal axes of the conventional cell.", "In VASP's r²SCAN, the gap with spin–orbit coupling is 2.11 eV, against 2.19 eV without it."]}, "run_times": {"relaxation_and_ground_state": ["The learned potential PET-OMat, first guess at the structure, which DFT may not use (48 atoms): 11 s on 4 vCPUs (AMD EPYC).", "Our DFT code, r²SCAN single point, 2 runs (48 atoms): 12 s (60 k-points) and 25 s (18 k-points, spin-polarised) on 16 vCPUs (AMD EPYC).", "Our DFT code, r²SCAN relaxation (48 atoms, 18 k-points, 7 steps): 23 s on 16 vCPUs (AMD EPYC).", "Our DFT code, r²SCAN single point with band energies, 2 runs (48 atoms, 18 k-points): 14 s (bands at 29 k-points) and 40 s (bands at 89 k-points) on 16 vCPUs (AMD EPYC)."]}}